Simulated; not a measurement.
{"formula": "Ge2Se3S", "space_group": "Cm", "property": "phonon spectrum", "method": {"name": "harmonic phonons by finite displacements in r²SCAN+rVV10", "program": "The DFT code for the forces and phonopy 4.13 for the interpolation, with our own scripts for the force constants and sums", "known_error": "In our tests of r²SCAN on insulators without moments, the highest optical frequency at Γ, without any longitudinal shift, was typically 1.3% from the measured one (91 crystals) and the entropy at 298 K 1.2% (62), with nine in ten within about 6 and 4%, but one soft polar mode was 30% too low."}, "notes": ["The force constants are from frozen waves at 6 distinct wavevectors, on a superlattice that is at least 12 Å across. One further wave was calculated apart, and the interpolation doesn't use it.", "The LO–TO splitting is from Born charges and ε∞ found by perturbation theory with r²SCAN.", "The optical frequencies at Γ are without the shift of the longitudinal modes.", "The sums over the modes are given whether or not the crystal survives to each temperature, and leave out anharmonicity and thermal expansion.", "An instability between the calculated wavevectors could be missed, as could a weak one to a uniform strain.", "The Debye temperature is that of a Debye spectrum with the same mean frequency, and can lie far from the usual one, which rests on the sound waves.", "A negative frequency is an imaginary one.", "Wavevectors q are in the reciprocal axes of the conventional cell.", "The remaining notes are on the crystal's structure and ground state.", "The gap in r²SCAN+rVV10 is typically 20 to 30% too narrow, by our tests."], "caution": "Some of these results are doubtful; see the notes after them.", "values": {"has_imaginary_modes": null, "highest_frequency_cm-1": 415, "optical_frequencies_at_gamma_cm-1": [56, 85, 86, 94, 101, 132, 189, 202, 234, 244, 248, 305, 324, 328, 409], "highest_longitudinal_frequency_at_gamma_cm-1": 415, "frequencies_at_zone_boundary_cm-1": {"q = (0, 0, 1/2)": [4, 17, 42, 54, 83, 87, 91, 94, 132, 192, 202, 234, 244, 252, 309, 323, 333, 414], "q = (1, 0, 1/2)": [13, 23, 43, 52, 81, 84, 94, 104, 126, 194, 201, 233, 244, 250, 315, 324, 332, 411], "q = (1, 0, 0)": [21, 42, 49, 55, 83, 85, 89, 95, 126, 196, 202, 233, 244, 254, 315, 323, 337, 415], "q = (1/2, 1/2, 0)": [32, 36, 57, 59, 75, 83, 111, 124, 136, 138, 219, 236, 241, 279, 306, 316, 356, 409], "q = (1/2, 1/2, 1/2)": [41, 42, 60, 61, 70, 79, 112, 124, 135, 139, 219, 237, 240, 278, 311, 314, 352, 410]}, "dispersion_cm-1": {"(ζ, 0, 0)": {"ζ = 0": [0, 0, 0, 56, 85, 86, 94, 102, 134, 189, 202, 234, 244, 249, 311, 324, 330, 412], "ζ = 1/4*": [-8, 15, 17, 56, 85, 86, 93, 101, 132, 190, 202, 234, 245, 249, 312, 324, 331, 412], "ζ = 1/2*": [-5, 30, 32, 56, 85, 86, 92, 99, 130, 193, 201, 233, 245, 251, 313, 324, 333, 413], "ζ = 3/4*": [16, 39, 44, 55, 84, 86, 90, 96, 127, 195, 202, 233, 244, 253, 315, 323, 336, 414], "ζ = 1": [21, 42, 49, 55, 83, 85, 89, 95, 126, 196, 202, 233, 244, 254, 315, 323, 337, 415]}, "(0, ζ, 0)": {"ζ = 0": [0, 0, 0, 56, 85, 86, 94, 101, 132, 189, 202, 235, 248, 272, 305, 328, 360, 409], "ζ = 1/4*": [8, 15, 62, 69, 74, 81, 86, 110, 135, 167, 214, 236, 245, 275, 305, 323, 362, 409], "ζ = 1/2*": [21, 32, 61, 67, 71, 80, 110, 124, 136, 138, 220, 237, 241, 278, 306, 316, 358, 409], "ζ = 3/4*": [47, 48, 59, 63, 67, 72, 85, 110, 133, 174, 214, 236, 240, 268, 310, 321, 345, 412], "ζ = 1": [21, 42, 49, 55, 83, 85, 89, 95, 126, 196, 202, 233, 244, 254, 315, 323, 337, 415]}, "(0, 0, ζ)": {"ζ = 0": [0, 0, 0, 56, 85, 86, 94, 103, 132, 189, 202, 234, 244, 249, 305, 324, 332, 415], "ζ = 1/8*": [-2, 6, 19, 55, 85, 85, 93, 102, 132, 190, 202, 234, 245, 249, 306, 324, 332, 415], "ζ = 1/4*": [-3, 12, 35, 51, 84, 86, 92, 100, 132, 191, 202, 234, 245, 250, 307, 324, 333, 415], "ζ = 3/8*": [2, 16, 42, 52, 83, 87, 91, 96, 132, 191, 202, 234, 244, 251, 308, 323, 333, 414], "ζ = 1/2": [4, 17, 42, 54, 83, 87, 91, 94, 132, 192, 202, 234, 244, 252, 309, 323, 333, 414]}}, "density_of_states": {"bin_width_cm-1": 25, "percent_of_modes": [3, 10, 13, 12, 6, 7, 2, 2, 6, 11, 4, 2, 11, 4, 2, 0, 6]}, "mean_frequency_cm-1": 177, "mean_frequency_by_element_cm-1": {"Ge": 203, "Se": 138, "S": 240}, "debye_temperature_of_the_mean_frequency_K": 339, "widest_gap_cm-1": 46, "branch_groups": [{"branches": 11, "range_cm-1": [0, 220], "kinetic_energy_percent": {"Se": 62, "Ge": 25, "S": 13}}, {"branches": 3, "range_cm-1": [233, 279], "kinetic_energy_percent": {"Se": 47, "Ge": 45}}, {"branches": 3, "range_cm-1": [305, 362], "kinetic_energy_percent": {"Ge": 53, "Se": 25, "S": 22}}, {"branches": 1, "range_cm-1": [408, 415], "kinetic_energy_percent": {"S": 70, "Ge": 30}}], "zero_point_energy_meV_per_atom": 32.9, "vibrational_free_energy_meV_per_atom": {"50 K": 31, "100 K": 26, "200 K": 3, "298 K": -31, "600 K": -176, "1000 K": -426}, "vibrational_entropy_J_per_K_mol_atoms": {"50 K": 7.0, "100 K": 15.4, "200 K": 28.2, "298 K": 37.0, "600 K": 53.7, "1000 K": 66.3}, "isochoric_heat_capacity_J_per_K_mol_atoms": {"50 K": 9.1, "100 K": 15.3, "200 K": 21.1, "298 K": 23.0, "600 K": 24.4, "1000 K": 24.8}, "isochoric_specific_heat_at_298_K_J_per_g_K": 0.333, "mean_on_site_force_constant_N_per_m": {"Ge": 236, "Se": 128, "S": 143}, "rms_displacement_along_one_axis_at_298_K_Å": null, "rms_displacement_along_one_axis_at_0_K_Å": null, "rms_displacement_by_axis_at_298_K_Å": null}, "structure": {"cell": {"a": 10.997, "b": 6.062, "c": 6.196, "beta": 124.58}, "sites": [["Ge", "4b", 0, 0.2476, 0], ["Se", "2a", 0.1346, 0, 0.355], ["Se", "2a", 0.3659, 0, 0.081], ["Se", "2a", 0.6286, 0, 0.9065], ["S", "2a", 0.8751, 0, 0.6771]], "relaxed_in": "r²SCAN+rVV10", "starting_structure": "a calculated one from the Open Quantum Materials Database"}, "ground_state": {"method": "r²SCAN+rVV10", "program": "dft", "energy_above_hull_meV_per_atom": 43, "magnetic_order": "none"}, "notes_on_the_results": {"notes": ["No mode is imaginary at the wavevectors that were calculated. Between them the interpolation dips to 9i cm⁻¹ in a few modes, which is probably its own error. Calculated directly at q = (2/5, 0, 0), where it gave 8i, the lowest mode is 12 cm⁻¹. At its other dips, calculated directly, the lowest mode is 10 cm⁻¹ at q = (1/4, 0, 1/4).", "The mode of 4 cm⁻¹ at q = (0, 0, 1/2) is within the calculation's noise of zero, and so might be imaginary.", "The zone's boundary is listed only where a wave doubles the cell. The softest mode there has 58% of its kinetic energy on Se and 35% on Ge, and moves the atoms mostly along b.", "The displacements are unsettled and may be far off, and the sums at 50 to 200 K are less sure than the rest, since they rest on the longest waves, which the interpolation makes too soft.", "The dispersion's lines are in the reciprocal axes of the conventional cell, and run from Γ up to the wave that doubles the primitive cell. A point with * is interpolated, which is least sure for the lowest branches, and can make a real mode imaginary. At ζ = 0 the longitudinal modes have their shift for that direction. Here the interpolation may well make the lowest modes too soft."]}, "run_times": {"this_property": ["r²SCAN+rVV10 single point, 24 runs (6 atoms): from 19 s to 33 s (both of those: 128 k-points) on 4 vCPUs (AMD EPYC), summing to 9.7 min.", "r²SCAN+rVV10 single point, 91 runs: from 10 s (12 atoms, 64 k-points) to 73 s (48 atoms, 16 k-points) on 16 vCPUs (AMD EPYC), summing to 31 min.", "r²SCAN DFPT permittivity and Born charges with their ground state (6 atoms, 5×5×5 k-mesh, further k-points of its own for the field's response): 20 s on 16 vCPUs (AMD EPYC).", "phonopy, phonon spectrum and thermal properties from given force constants (6 atoms): 4 s on 4 vCPUs (AMD EPYC).", "phonopy, phonon density of states from given force constants (6 atoms): 3 s on 4 vCPUs (AMD EPYC).", "phonopy, phonon dispersion from given force constants (6 atoms): 2 s on 4 vCPUs (AMD EPYC).", "Together these used 8.9 vCPU-hours."]}}